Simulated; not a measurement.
{"formula": "C6H4CoN4O2", "space_group": "P2_12_12_1", "property": "relaxed structure and formation energy", "method": {"name": "r²SCAN+rVV10", "program": "dft", "known_error": "On molecular and organic crystals with hydrogen in our tests, none with a Hubbard U, it put 14 formation energies 0.1 eV per atom below their measured enthalpies, and made volumes 5% too small, on average. Its competing phases and elements may have used any of our builds. Put on one zero, their energies agreed within 0.13 meV per atom in nine of ten, but about one magnetic run in fifty ended in another state."}, "notes": ["The hull is built from a list of measured and predicted phases of these elements, in the same method. Most of those were relaxed by a learned potential and then loosely by DFT, which in a few left the potential's cell as it was.", "In our tests the cohesive energies of 22 transition metals missed by 0.4 eV per atom on average, and a compound carries its elements' errors in proportion.", "The formation energy leaves out zero-point energy, which matters with so much hydrogen.", "An organic compound can lie far above the hull and still keep, since its bonds change only over high barriers.", "The groups are judged by their atoms' distances, and leave out bonds to metals.", "A label such as C1 counts that element's sites, in the structure's order.", "The formation energy is relative to ferromagnetic fcc Co (lower in r²SCAN+rVV10 than its usual form), graphite, O₂ molecules, N₂ molecules and H₂ molecules.", "Our list of phases has no other structure of this formula, so none was compared.", "r²SCAN makes azides too stable beside N₂. In our tests without dispersion, 11 metal azides all came out below their measured formation enthalpies (Gray and Waddington, 1956, Proc. R. Soc. Lond. A 235, 106), by 0.5 to 1.1 eV for each N₃ group. So an azide can seem stable though the real one would release energy by giving off N₂.", "Without a U, the gap in r²SCAN+rVV10 of a compound with moments on an open d shell can be several times too narrow.", "r²SCAN+rVV10 can choose the wrong magnetic order, or give one to a crystal that really has none."], "caution": "Some of these results are doubtful; see the notes after them.", "structure": {"cell": {"a": 5.948, "b": 9.765, "c": 12.542}, "sites": [["Co", "4a", 0.1901, 0.1797, 0.4924], ["C", "4a", 0.0214, 0.5411, 0.4873], ["C", "4a", 0.0599, 0.6431, 0.8144], ["C", "4a", 0.0532, 0.609, 0.698], ["C", "4a", 0.0991, 0.0125, 0.8391], ["C", "4a", 0.178, 0.6384, 0.5179], ["C", "4a", 0.1967, 0.6718, 0.6251], ["O", "4a", 0.0935, 0.0912, 0.6281], ["O", "4a", 0.2123, 0.7217, 0.846], ["N", "4a", 0.1151, 0.6853, 0.0743], ["N", "4a", 0.1125, 0.9773, 0.9421], ["N", "4a", 0.1383, 0.6739, 0.1697], ["N", "4a", 0.1616, 0.6606, 0.2596], ["H", "4a", 0.0031, 0.5105, 0.4047], ["H", "4a", 0.2097, 0.9598, 0.7843], ["H", "4a", 0.18, 0.2548, 0.153], ["H", "4a", 0.2159, 0.3151, 0.9579]], "relaxed_in": "r²SCAN+rVV10", "before_relaxation": {"source": "a measured one from the Crystallography Open Database", "space_group": "P2_12_12_1", "cell": {"a": 6.082, "b": 10.182, "c": 12.533}, "sites": [["Co", "4a", 0.2117, 0.1808, 0.4917], ["C", "4a", 0.0289, 0.5391, 0.4895], ["C", "4a", 0.0415, 0.6482, 0.8141], ["C", "4a", 0.0441, 0.611, 0.6979], ["C", "4a", 0.096, 0.0147, 0.8391], ["C", "4a", 0.1744, 0.6351, 0.5195], ["C", "4a", 0.1838, 0.6705, 0.6259], ["O", "4a", 0.1085, 0.0978, 0.6299], ["O", "4a", 0.1831, 0.7271, 0.845], ["N", "4a", 0.092, 0.6916, 0.0729], ["N", "4a", 0.103, 0.9781, 0.9421], ["N", "4a", 0.1183, 0.6764, 0.1689], ["N", "4a", 0.1444, 0.6584, 0.2573], ["H", "4a", 0.0222, 0.5156, 0.4179], ["H", "4a", 0.1894, 0.9735, 0.7909], ["H", "4a", 0.2166, 0.2661, 0.1488], ["H", "4a", 0.2353, 0.3246, 0.9694]]}}, "values": {"formation_energy_eV_per_atom": -0.146, "energy_above_hull_meV_per_atom": 276, "cohesive_energy_eV_per_atom": 5.17, "band_gap_eV": 1.65, "gap_is_direct": true, "least_direct_gap_eV": 1.65, "density_g_per_cm3": 2.03, "volume_Å3_per_atom": 10.71, "magnetic_order": "antiferromagnetic", "kind_of_order_is_decided_in_this_method": true, "net_moment_μB_per_formula_unit": 0.0, "covalent_groups_of_non_metals_per_formula_unit": {"C6H4NO2": 1, "N3": 1}, "dimensions_of_bonding": 3, "is_polar": false, "nearest_neighbours_Å": {"C–H": 1.08, "N–N": 1.14, "C–O": 1.25, "C–N": 1.34, "C–C": 1.38, "Co–O": 1.99}, "neighbours": {"Co": "2 O at 1.99 and 2.15 Å and 3 N (1 at 2.00 and 2 at 2.03 Å) [CoO₂N₃ trigonal bipyramid]", "C1 and C4": "1 H at 1.08 Å, 1 N at 1.34 Å and 1 C at 1.38 to 1.39 Å (N–C–C 122°)", "C2": "2 O at 1.25 and 1.27 Å (126° apart) and 1 C at 1.50 Å", "C3": "3 C (2 at 1.39 and 1 at 1.50 Å)", "C5 and C6": "1 H at 1.08 Å and 2 C at 1.38 to 1.39 Å (C–C–C 119°)", "O1 and O2": "1 C at 1.25 to 1.27 Å and 1 Co at 1.99 to 2.15 Å (C–O–Co 121 to 138°)", "N1": "1 N at 1.21 Å and 2 Co at 2.00 and 2.03 Å", "N2": "2 C at 1.34 Å (119° apart) and 1 Co at 2.03 Å", "N3": "2 N at 1.14 and 1.21 Å (179° apart)", "N4": "1 N at 1.14 Å", "H1, H2, H3 and H4": "1 C at 1.08 Å"}, "shortest_distances_of_other_pairs_Å": {"Co–Co": 3.28}, "lowest_mixture_of_other_formulas": [{"formula": "C3H6N6", "space_group": "P2_1/c", "share_of_atoms": 0.294, "formation_energy_eV_per_atom": -0.23}, {"formula": "C", "share_of_atoms": 0.275}, {"formula": "NH4CH2O2N", "space_group": "Ibam", "share_of_atoms": 0.216, "formation_energy_eV_per_atom": -0.731, "structure_is_from": "the Materials Project"}, {"formula": "Co3O4", "space_group": "Fd-3m", "share_of_atoms": 0.137, "formation_energy_eV_per_atom": -1.409, "structure_is_from": "the Materials Project"}, {"formula": "N2", "space_group": "P4_2/mnm", "share_of_atoms": 0.078, "formation_energy_eV_per_atom": -0.047, "structure_is_from": "the Materials Project"}], "energy_above_that_mixture_meV_per_atom": 276}, "measured": ["Measured at an unlisted temperature: a = 6.082 Å, b = 10.182 Å and c = 12.533 Å (Yang et al., Dalton Transactions, 2012; COD 7018987). The relaxed volume is 6.1% smaller. In the measured cell, the relaxed fractional coordinates put every atom but H within 0.19 Å of its measured place, and every H within 0.26 Å. A measured place of H is often rough, above all where it was found with X-rays, which hardly see H and put it too near the atom that it is bonded to.", "Measured: volume 11.41 Å³/atom (293 K, diffraction)."], "notes_on_the_results": {"notes": ["DFT reaches this structure both by itself and after a learned potential has taken the relaxation's first steps. No distortion of lower symmetry was looked for, except any that an order of spins or orbitals brings, so the crystal may be unstable against one.", "Its volume ends 6% smaller than in the measured structure from which it began.", "Through its 2 O and 3 N, Co shares corners with 2 Co (Co–N–Co 109°). That count leaves out C.", "The band gap is direct, at the zone-boundary point k = (0, 0.5, 0). The valence bands are as high at the zone-boundary point k = (0, 0, 0.5), to within 0.01 eV. The conduction bands are as low at the zone-boundary point k = (0, 0.5, 0.5), to within 0.01 eV. Here k is in the reciprocal axes of the conventional cell."]}, "run_times": {"relaxation_and_ground_state": ["The learned potential PET-OMat, first guess at the structure, which DFT may not use (68 atoms): 50 s on 4 vCPUs (AMD EPYC).", "r²SCAN+rVV10 single point, 17 runs: from 11 s (68 atoms, 16 k-points, light settings) to 56 s (68 atoms, 60 k-points, spin-polarised) on 16 vCPUs (AMD EPYC), summing to 8.2 min.", "r²SCAN+rVV10 relaxation, 3 runs (68 atoms, spin-polarised): from 30 s (16 k-points, 2 steps) to 95 s (12 k-points, 13 steps) on 16 vCPUs (AMD EPYC), summing to 2.9 min.", "r²SCAN+rVV10 single point with band energies, 2 runs (68 atoms, 60 k-points, spin-polarised): 1.8 min (bands at 42 k-points) and 3.1 min (bands at 67 k-points) on 16 vCPUs (AMD EPYC).", "Together these used 4.3 vCPU-hours."]}}